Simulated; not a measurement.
{"formula": "Sc5SeS4", "space_group": "R-3m", "property": "Raman spectrum", "method": {"name": "harmonic modes at Γ, from force constants by perturbation theory in r²SCAN", "program": "The DFT code, with our own scripts for the modes and their symmetries", "known_error": "In our tests on 8 metals, half of 23 measured Raman lines were met within 2.1%, but three were 13 to 15% off."}, "notes": ["Only a few kinds of bond are examined in naming a mode's motion, so it may also stretch others.", "The lines' areas aren't calculated.", "The k-points can move a metal's low modes far: in our tests a denser mesh raised one by half in one metal, and made a large imaginary one real in another."], "caution": "Some of these results are doubtful; see the notes after them.", "values": {"lines_allowed_by_symmetry": 8, "strongest_line_cm-1": null, "strongest_line_percent_of_area": null, "strongest_line_efficiency_1e-9_per_cm_per_sr": null, "total_efficiency_1e-9_per_cm_per_sr": null, "lines": [{"frequency_cm-1": 95, "symmetry": "Eg", "kinetic_energy_and_motion": "Sc 67%, S 33%"}, {"frequency_cm-1": 130, "symmetry": "A1g", "kinetic_energy_and_motion": "Sc 70%, S 30%"}, {"frequency_cm-1": 170, "symmetry": "Eg", "kinetic_energy_and_motion": "Sc 89%"}, {"frequency_cm-1": 181, "symmetry": "A1g", "kinetic_energy_and_motion": "Sc 97%"}, {"frequency_cm-1": 277, "symmetry": "Eg", "kinetic_energy_and_motion": "S 87%; stretches Sc–S"}, {"frequency_cm-1": 307, "symmetry": "A1g", "kinetic_energy_and_motion": "S 89%; stretches Sc–S"}, {"frequency_cm-1": 325, "symmetry": "A1g", "kinetic_energy_and_motion": "S 79%, Sc 21%; stretches Sc–S"}, {"frequency_cm-1": 330, "symmetry": "Eg", "kinetic_energy_and_motion": "S 69%, Sc 31%; stretches Sc–S"}], "optical_modes_by_where_symmetry_allows_them": {"Raman": "4A1g + 4Eg", "infrared": "5A2u + 5Eu"}}, "structure": {"cell": {"a": 3.717, "c": 45.606}, "sites": [["Sc", "3a", 0, 0, 0], ["Sc", "6c", 0, 0, 0.2045], ["Sc", "6c", 0, 0, 0.3995], ["Se", "3b", 0, 0, 0.5], ["S", "6c", 0, 0, 0.098], ["S", "6c", 0, 0, 0.3006]], "relaxed_in": "r²SCAN", "starting_structure": "a calculated one from the Alexandria database"}, "ground_state": {"method": "r²SCAN", "program": "dft", "energy_above_hull_meV_per_atom": 33, "magnetic_order": "none"}, "notes_on_the_results": {"notes": ["In r²SCAN the crystal has no gap, so any laser would be in resonance.", "A separate calculation of its harmonic spectrum, by frozen waves, found no imaginary mode at its own wavevectors."]}, "run_times": {"this_property": ["r²SCAN DFPT Γ-point phonons with their ground state (10 atoms, 675 k-points): 20 min on 16 vCPUs (AMD EPYC)."]}}